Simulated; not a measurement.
{"formula": "RbBi3S5", "space_group": "Pnma", "property": "lattice thermal conductivity", "of": {"temperature_K": 600}, "method": {"name": "the phonons' Boltzmann equation with three-phonon, four-phonon and isotope scattering, and wave-like tunnelling between branches, on forces from r²SCAN+rVV10", "program": "The DFT code, phono3py 4.13 and FourPhonon 1.3, with our own scripts for the force constants", "known_error": "In our tests near 300 K, some in PBEsol, crystals that were too anharmonic for this method or had imaginary modes came out at 0.3 to 4 times the measured value."}, "notes": ["The crystal is taken as perfectly ordered, and any mixing of its elements on one kind of site, as in a solid solution, would usually lower the conductivity, and greatly if their masses differ widely.", "An element's sites are numbered in the order in which the structure lists them.", "Wavevectors q are in the reciprocal axes of the conventional cell.", "The vibrations are calculated without spin–orbit coupling, which can shift them with such heavy atoms.", "The remaining notes are on the crystal's structure and ground state.", "Without spin–orbit coupling, the gap in r²SCAN+rVV10 of a compound of Pb, Bi or Po can be far wider than the real one, as it is in PbTe and Bi₂Te₃.", "With spin–orbit coupling a gap in r²SCAN+rVV10 is usually too narrow, so it needn't be nearer the real one than the gap without."], "caution": "Some of these results are doubtful; see the notes after them.", "structure": {"cell": {"a": 11.758, "b": 4.063, "c": 21.107}, "sites": [["Rb", "4c", 0.0036, 0.25, 0.1083], ["Bi", "4c", 0.1317, 0.25, 0.6434], ["Bi", "4c", 0.1492, 0.25, 0.307], ["Bi", "4c", 0.324, 0.25, 0.9739], ["S", "4c", 0.0148, 0.25, 0.4191], ["S", "4c", 0.2151, 0.25, 0.8663], ["S", "4c", 0.2418, 0.25, 0.1875], ["S", "4c", 0.2996, 0.25, 0.5257], ["S", "4c", 0.4902, 0.25, 0.759]], "relaxed_in": "r²SCAN+rVV10", "starting_structure": "a calculated one from the Materials Cloud three-dimensional crystals database, as copied in the data set Massive Atomic Diversity"}, "values": {"conductivity_W_per_m_K": null}, "ground_state": {"method": "r²SCAN+rVV10", "program": "dft", "energy_above_hull_meV_per_atom": 0, "magnetic_order": "none"}, "notes_on_the_results": {"notes": ["The conductivity isn't settled, since at 600 K the calculated widths of its phonons are on average 12.4% of their frequencies, and we trust this perturbation theory only up to 8%. The fitted force constants give no imaginary phonon.", "The solution itself came to 0.57 W/(m K), as a mean over directions. That and the figures below may be far off, and count as no values. In our tests, crystals that were too anharmonic mostly came out at 0.4 to 0.9 times their measured conductivities, but CuI at 4 times. The force constants were fitted to the forces in 40 randomly displaced supercells, with Born charges found by perturbation theory with r²SCAN.", "By direction, the solution came to 0.38 W/(m K) along a, 0.94 along b and 0.39 along c.", "The heat capacity is 1.46 MJ/(m³ K). In displacements as large as classical thermal motion's, the cubic forces are 29% of the harmonic ones. The strongest bonds set that figure, which says little of a loosely held atom. Over all the modes, most of which carry little heat, the phonons' widths are on average 12.4% of their frequencies. Four-phonon collisions make 23% of the scattering of those that carry the heat.", "Half of the heat is carried by phonons below 30 cm⁻¹, and nine tenths below 142, in a spectrum that reaches 315. Half is carried by free paths of over 3.8 nm, in modes that hold 1.5% of the heat capacity. Half is carried by phonons that are faster than 1.3 km/s, and half by those that live longer than 3.1 ps. These medians follow whichever modes still carry the heat, so more scattering can raise them. Those figures are of the mean over directions. In the worst one, half of the heat is carried by modes that hold 0.49% of the heat capacity, and the carriers' velocities have a median component that way of 0.83 km/s, and their lifetimes a median of 3.6 ps. In the best, those are 1.6%, 1.2 km/s and 2.6 ps.", "By frequency, in steps of 20 cm⁻¹ from zero, the shares of the heat are 29, 32, 14, 9, 4, 1, 1, 3, 1 and 1%, with 5% above 200. By branch, counted from the lowest at each wavevector, the first 6 carry 16, 14, 6, 6, 3 and 4%, and the other 102 together 51%.", "These are the 8 modes with the largest shares of the heat on this mesh of 165 wavevectors, each with its number of equivalent wavevectors, its frequency, speed and lifetime, and their joint share: branch 7 at q = (0, 1/11, 1/3), ×4, 29 cm⁻¹, 3.0 km/s, 5.4 ps, 3.8%; branch 1 at q = (1/5, 1/11, 1/3), ×8, 15 cm⁻¹, 1.5 km/s, 7.6 ps, 2.2%; branch 1 at q = (0, 1/11, 1/3), ×4, 15 cm⁻¹, 1.5 km/s, 14 ps, 2.2%; branch 2 at q = (1/5, 1/11, 0), ×4, 16 cm⁻¹, 1.6 km/s, 12 ps, 2.1%; branch 1 at q = (0, 1/11, 0), ×2, 12 cm⁻¹, 1.7 km/s, 15 ps, 2.1%; branch 7 at q = (0, 1/11, 0), ×2, 27 cm⁻¹, 3.2 km/s, 4.0 ps, 2.0%; branch 3 at q = (1/5, 0, 0), ×2, 17 cm⁻¹, 2.5 km/s, 8.8 ps, 2.0%; branch 4 at q = (0, 0, 1/3), ×2, 15 cm⁻¹, 2.4 km/s, 10 ps, 1.9%. The modes nearest Γ also stand for the longer waves that the mesh misses, so their shares, and those of the lowest frequencies, depend on the mesh. The four-phonon rates are sampled at random, so the lifetime and share of a mode that is scattered mostly that way can be far off.", "It would be 16% higher without four-phonon scattering, the same with one isotope of each element, and 1% lower by relaxation times, which treat every collision as resisting the flow. Tunnelling between modes gives 58% of it, or 0.33 W/(m K), which is left out of the shares of the heat above. Our own correction for the longest sound waves, which phono3py's mesh samples poorly, gives 6% of the conductivity. In grains of 100 nm, whose walls scatter every phonon, it is 0.55 W/(m K), or 96% as much. That includes 0.33 W/(m K) of tunnelling, which was calculated again with the walls' scattering added to the modes' widths. Of the heat in those grains, tunnelling aside, half is carried below 31 cm⁻¹ and nine tenths below 148, and the lowest three branches carry 33%. With tunnelling, the conductivity within such a grain is 0.37 W/(m K) along a, 0.91 along b and 0.37 along c. Tunnelling isn't calculated again for the mean values without four-phonon scattering and with one isotope of each element, but is held at 0.33 W/(m K).", "By the fitted force constants, the lowest optical mode at Γ is 16 cm⁻¹, moving the atoms mostly along b, with 74% of its kinetic energy on Bi (34% on Bi3 and 26% on Bi1), 15% on S and 11% on Rb; and the lowest mode of the waves that double the cell, at q = (0, 0, 1/2), is 10 cm⁻¹, moving the atoms mostly along b, with 73% of its kinetic energy on Bi (27% on Bi3 and 25% on Bi1), 17% on S and 10% on Rb. Under 40 cm⁻¹ the fit can be off by tens of cm⁻¹, and can hide a weak instability. A mode can be low because its atoms are heavy, so these shares needn't show which atom is held most loosely.", "At 600 K its phonons are strongly damped. Heat then also shifts their frequencies, which is left out, and can change the value by a third or more.", "A separate calculation of its harmonic spectrum, by frozen waves, found no imaginary mode at its own wavevectors.", "The remaining notes are on the crystal's structure and ground state.", "The ground state's band edges weren't searched for again with spin–orbit coupling, so its gap with that may be too wide."]}, "run_times": {"this_property": ["Drawing of randomly displaced supercells: 3 s on 4 vCPUs (AMD EPYC).", "r²SCAN+rVV10 single point, 44 runs: from 24 s (108 atoms, 4 k-points) to 3.5 min (180 atoms, 4 k-points) on 16 vCPUs, summing to 42 min.", "r²SCAN DFPT permittivity and Born charges with their ground state (36 atoms, 16 k-points, 54-point k-mesh for the density and further k-points of its own for the field's response): 4.1 min on 16 vCPUs (Intel Xeon).", "phono3py and FourPhonon, phonon Boltzmann transport with three-phonon scattering and randomly sampled four-phonon processes, after a fit of force constants to given forces (36 atoms, 165 three-phonon q-points): 8.6 min on 16 vCPUs (AMD EPYC).", "Together these used 15 vCPU-hours."]}}